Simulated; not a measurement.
{"formula": "MnCuAs", "space_group": "P4/nmm", "property": "magnetic ground state among collinear orders", "method": {"name": "r²SCAN", "program": "dft", "known_error": "On metals of V to Ni other than oxides and halides in our tests, it told rightly whether a magnet has a net moment or is an antiferromagnet in 82 of 96, made strong magnets' net moments 14% too large on average, and gave moments to 13 of 22 that have no magnetic order."}, "notes": ["The moments are spins alone, and a site's is that within a sphere whose radius is about 0.4 of its atom's shortest bond.", "r²SCAN can give a metal moments that are too large, or that the real one lacks, and can choose the wrong order.", "r²SCAN's large moments on Mn made several metals' volumes over 5% too large in our tests."], "caution": "Some of these results are doubtful; see the notes after them.", "structure": {"origin_choice": 2, "cell": {"a": 3.803, "c": 6.266}, "sites": [["Mn", "2c", 0.25, 0.25, 0.3395], ["Cu", "2a", 0.75, 0.25, 0], ["As", "2c", 0.25, 0.25, 0.7375]], "relaxed_in": "r²SCAN", "starting_structure": "a calculated one from the Materials Project"}, "values": {"magnetic_order": "antiferromagnetic", "kind_of_order_is_decided_in_this_method": true, "net_moment_μB_per_formula_unit": 0.0, "site_moments_μB": {"Mn": [3.97, -3.97]}, "list_of_orders": [{"order": "the ground state's order (spins opposed in all of the Mn–Mn pairs at 3.52 Å, all at 4.84 Å and none at 6.24 Å)", "energy_meV_per_magnetic_atom": -127}, {"order": "spins opposed in all of the Mn–Mn pairs at 3.52 Å, none at 4.84 Å and all at 6.24 Å", "energy_meV_per_magnetic_atom": -107}, {"order": "spins opposed in half of the Mn–Mn pairs at 3.52 Å, half at 4.84 Å and all at 6.24 Å", "energy_meV_per_magnetic_atom": -91}, {"order": "spins opposed in none of the Mn–Mn pairs at 3.52 Å, all at 4.84 Å and all at 6.24 Å", "energy_meV_per_magnetic_atom": -89}, {"order": "parallel spins", "energy_meV_per_magnetic_atom": 0}]}, "measured": ["The measured magnetic order of its Mn atoms is antiferromagnetic, with the cell's two Mn atoms antiparallel, by neutron diffraction, on a 500 nm film (Wadley et al., Scientific Reports, 2015).", "A real order can be non-collinear, or repeat over a longer distance than any of the few arrangements that are calculated."], "ground_state": {"method": "r²SCAN", "program": "dft", "energy_above_hull_meV_per_atom": 54}, "notes_on_the_results": {"notes": ["By their coarse meshes of k-points, the list's energies can be several meV off.", "Spins are opposed in all of the Mn–Mn pairs at 3.36 Å and in none at 3.80 Å. The spins form alternating (001) layers, 2.0 to 4.3 Å apart.", "This is the lowest state found from nine collinear starts. The list's distances and energies, per Mn, are from rougher runs with fewer k-points, on the structure relaxed from parallel spins. With the two compared states relaxed and with the full k-points, this state lies 155 meV per Mn below parallel spins. The list leaves out further states, from −78 up."]}}